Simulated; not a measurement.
{"formula": "NiPt", "space_group": "P4/mmm", "property": "pair of antisites", "of": {"defect": "Ni and Pt on each other's sites", "charge": 0}, "method": {"name": "r²SCAN supercell, relaxed in a fixed cell", "program": "dft", "known_error": "It wasn't checked against measurement; in seven tests a larger cell changed it by up to 0.34 eV, and may change it by more where the two atoms aren't neighbours or leave their sites."}, "notes": ["Those differ slightly, which adds to the error of any difference between the runs, and can by itself fail a check.", "Two nearby atoms of unlike elements, from among Ni and Pt, were exchanged in a ferromagnetic supercell of 64 atoms that repeats every 10.5 Å, and all atoms were relaxed in the fixed cell.", "The values leave out spin–orbit coupling.", "The remaining notes are on the crystal's structure and ground state.", "r²SCAN can give a metal moments that are too large, or that the real one lacks, and can choose the wrong order."], "caution": "The crystal's structure or ground state is in some doubt; see the notes after the results.", "structure": {"cell": {"a": 2.71, "c": 3.572}, "sites": [["Ni", "1a", 0, 0, 0], ["Pt", "1d", 0.5, 0.5, 0.5]], "relaxed_in": "r²SCAN", "starting_structure": "a calculated one from the Materials Project"}, "values": {"energy_to_exchange_two_nearby_atoms_eV": 0.58}, "ground_state": {"method": "r²SCAN", "program": "dft", "energy_above_hull_meV_per_atom": 0, "magnetic_order": "ferromagnetic"}, "notes_on_the_results": {"notes": ["The pair is Ni–Pt (2.62 Å), whose exchange takes 0.58 eV.", "The mean distance to the atoms that were nearest to each site goes from 2.65 to 2.68 Å with Pt on Ni's site (5 Ni and 7 Pt) and from 2.65 to 2.62 Å with Ni on Pt's site (5 Pt and 7 Ni, which end at 2.55 to 2.70 Å).", "The exchanged atoms' moments: Pt +0.3 μB, against +0.4 on its own site; Ni +1.0 μB, against +1.0 on its own site. Each is counted in a sphere whose size follows the atom's shortest bond, so part of a change can come from that.", "The swap is set against the supercell relaxed without it, which lies 0.15 eV under the undistorted crystal. A learned potential (PET-OMat) gave DFT its first guess, and found no other low minimum by pushing the atoms around this pair, leaving aside any in which it goes back.", "The remaining notes are on the crystal's structure and ground state.", "Learned potentials relaxed some other structures of this formula and put them higher, and DFT didn't calculate them, so one may still be lower."]}, "run_times": {"this_property": ["The learned potential PET-OMat, relaxations of a supercell with an antisite pair (64 atoms, 1 defect position): 21 s on 16 vCPUs (Intel Xeon).", "r²SCAN relaxation in a fixed cell, 2 runs (64 atoms, 3×3×3 k-mesh, spin-polarised): 4.2 min (4 steps) and 7.5 min (8 steps) on 16 vCPUs (AMD EPYC).", "r²SCAN single point (64 atoms, 3×3×3 k-mesh, spin-polarised): 3.0 min on 16 vCPUs (AMD EPYC).", "r²SCAN single point, 2 runs (2 atoms, spin-polarised): 7 s (864 k-points) and 10 s (6,144 k-points) on 4 vCPUs (AMD EPYC).", "r²SCAN single point, 2 runs (64 atoms, 192 k-points, spin-polarised): 11 min each on 32 vCPUs (AMD EPYC).", "r²SCAN single point, 2 runs (64 atoms, 3×3×3 k-mesh, spin-polarised): 21 to 23 min each on 16 vCPUs (AMD EPYC).", "Together these used 28 vCPU-hours.", "Its runs, timed or not, include those on the perfect crystal."]}}